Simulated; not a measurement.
{"formula": "TaCoRhGa", "space_group": "F-43m", "property": "plasma frequency and Fermi velocity", "method": {"name": "r²SCAN", "program": "The DFT code and BoltzTraP2 26.3.1", "known_error": "In our tests on 28 metals, its plasma frequencies missed the measured ones by 13% in the median and were mostly too high, most of all in the magnets Fe and FeSn, at 1.7 and 2.6 times the measured."}, "notes": ["BoltzTraP2 interpolated the bands from 288 irreducible k-points. The sums over the Fermi surface are at 300 K, without spin–orbit coupling. The plasma frequency is Drude's, unscreened. All electrons are taken to have one mean free path λ, which isn't calculated. Correlations that make electrons heavier are left out.", "These are the figures of the magnetic order that is given, and can change much with that order.", "The remaining notes are on the crystal's structure and ground state.", "r²SCAN puts the magnetic metals Cr, Fe and Co too low in energy beside many of their compounds, so one that has been made can seem unstable, most of all where that element is among its competing phases.", "r²SCAN can give a metal moments that are too large, or that the real one lacks, and can choose the wrong order."], "caution": "Some of these results are doubtful; see the notes after them.", "structure": {"cell": {"a": 6.089}, "sites": [["Ta", "4a", 0, 0, 0], ["Co", "4c", 0.25, 0.25, 0.25], ["Rh", "4d", 0.75, 0.75, 0.75], ["Ga", "4b", 0.5, 0.5, 0.5]], "relaxed_in": "r²SCAN", "starting_structure": "a calculated one from the Alexandria database"}, "values": {"plasma_frequency_eV": 1.44, "rms_fermi_velocity_1e5_m_per_s": 2.75, "resistivity_times_mean_free_path_1e-16_ohm_m2": 66.0, "spin_polarisation_of_current_percent": 100}, "ground_state": {"method": "r²SCAN", "program": "dft", "energy_above_hull_meV_per_atom": 38, "magnetic_order": "ferromagnetic"}, "notes_on_the_results": {"notes": ["The mean plasma frequency is 1.44 eV for the majority spin and 0.00 eV for the minority spin, which add in squares. In these sums the two spins have 0.15 and 0.00 states per eV and atom. With one relaxation time, the current's spin polarisation is 100%, in favour of the majority spin.", "In this method it has few carriers, whose number rests on a slight overlap of the bands, so these figures are only rough.", "The remaining notes are on the crystal's structure and ground state.", "The crystal's relaxation moved far from the starting structure.", "The crystal's relaxation began in space group I-4m2 with 4 atoms in the primitive cell, and ended within 0.03 Å of the higher symmetry of space group F-43m.", "The gap depends on the magnetic order: on the k-points of the final runs in r²SCAN, an order with opposed spins at +16.5 meV per Co has a gap of about 0.3 eV, where the given order has none."]}, "run_times": {"this_property": ["r²SCAN single point with band energies, 3 runs (4 atoms, 4,608 k-points, spin-polarised): from 20 s (bands at 126 k-points) to 23 s (bands at 288 k-points) on 16 vCPUs (AMD EPYC), summing to 65 s.", "BoltzTraP2, band interpolation and Boltzmann transport, 2 runs (4 atoms): 5 s (5 bands, 126 irreducible k-points) and 6 s (6 bands, 288 irreducible k-points) on 4 vCPUs (AMD EPYC).", "Together these used 18 vCPU-minutes."]}}